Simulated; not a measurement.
{"material": "amorphous Hf₀.₇Ti₀.₃O₂ on Si₃Ge", "family": "amorphous insulators on silicon, germanium and other cubic channels", "design": {"channel": "Si3Ge", "host": "Hf", "guest": "Ti", "share": 0.3, "nitrogen": 0}, "what": "one cell of amorphous Hf₀.₇Ti₀.₃O₂", "formula": "Hf23Ti10O66", "method": "Quenched from the melt with the learned potential PET-MAD, which also gave the vibrations, and relaxed with its cell in r²SCAN (our DFT code). The gap with vibrations is from one snapshot, so its difference from the gap at rest is noisy. A gap is at Γ. It passes over one filled level for every 20 anions, and up to as many empty ones that are spread over fewer than ten atoms. The optical permittivity is from r²SCAN in VASP.", "check_against_measurements": {"summary": "This method failed its check, against internal photoemission from one group on 12 channels and photoemission from seven groups on silicon. Between channels, a change in the insulator's conduction edge over the channel's valence edge was 0.68 eV off (root mean square), where 0.5 was allowed and predicting no change gives 0.70. A change of insulator was 0.69 eV off for electrons, against 0.64, and 0.87 for holes, against 0.92. Without silica, both were about twice as far off as predicting no change. Against internal photoemission, the conduction edges of insulators other than silica lay 0.5 eV too low on silicon, on average, and 0.5 eV too high on germanium. Barriers for holes were 0.7 eV too high on average, and Al₂O₃'s and HfO₂'s on silicon 0.9 to 2.3 eV too high. Nine of the alloy channels weren't compared, SiGe among them. The channel's gap, which the barrier for electrons subtracts, is unchecked, as are the density, the permittivity and the bonds.", "properties": {}}, "caveats": ["By our own rule, a cell is partly crystallised if its cations' strongest Bragg peak is over half a perfect crystal's. Glassy ones have 0.15 to 0.4 of it, and some lie between.", "The hybrid's gaps of these glasses can miss those of real films by about 2 eV either way. Silica's is 9.9 eV against a measured 8.9 (Afanas'ev and Stesmans, 2000)."], "quench_ps": 14.1, "partly_crystallised": false, "density_g_cm3": 7.895, "optical_permittivity_zz": 4.62, "gap_ev": {"r2scan": 3.653, "hse06": 4.881, "dielectric_dependent_pbe0": 5.326, "dielectric_dependent_pbe0_with_vibrations": 4.808}, "cations": {"Hf": {"anions_around": 6.696, "median_bond_angstrom": 2.126}, "Ti": {"anions_around": 6.0, "median_bond_angstrom": 1.943}}, "largest_force_left_ev_angstrom": 0.02, "structure_from_learned_potential": {"lattice_angstrom": [[10.665, 0.0, 0.0], [0.0, 10.665, 0.0], [0.0, 0.0, 10.665]], "sites_fractional": [["O", 0.3335, 0.374, 0.3738], ["O", 0.3945, 0.5364, 0.9584], ["O", 0.8954, 0.3112, 0.4481], ["Hf", 0.4411, 0.0227, 0.2107], ["Hf", 0.939, 0.6819, 0.4039], ["O", 0.5503, 0.1934, 0.2795], ["Ti", 0.4297, 0.9079, 0.7762], ["Hf", 0.903, 0.9334, 0.2119], ["O", 0.5783, 0.7747, 0.5068], ["O", 0.4275, 0.7517, 0.858], ["Ti", 0.2935, 0.2167, 0.4928], ["O", 0.0338, 0.7842, 0.2705], ["O", 0.4742, 0.5255, 0.6543], ["Hf", 0.415, 0.6957, 0.0624], ["O", 0.5617, 0.4282, 0.846], ["O", 0.9949, 0.6892, 0.7661], ["O", 0.0324, 0.9056, 0.072], ["Ti", 0.4229, 0.2979, 0.2499], ["O", 0.3598, 0.7046, 0.4671], ["O", 0.5968, 0.2231, 0.7564], ["Hf", 0.1907, 0.8399, 0.186], ["Hf", 0.1634, 0.3844, 0.7962], ["O", 0.1217, 0.2274, 0.4563], ["O", 0.9835, 0.5341, 0.522], ["O", 0.6073, 0.6803, 0.9938], ["O", 0.4784, 0.4513, 0.1776], ["O", 0.56, 0.4935, 0.4184], ["O", 0.0635, 0.7703, 0.532], ["Hf", 0.7225, 0.19, 0.1577], ["O", 0.2184, 0.7608, 0.011], ["Ti", 0.1485, 0.1562, 0.2212], ["O", 0.7628, 0.5288, 0.119], ["Hf", 0.6428, 0.61, 0.5605], ["O", 0.3174, 0.9009, 0.3151], ["Hf", 0.6599, 0.8992, 0.0057], ["Hf", 0.4094, 0.8929, 0.4887], ["Ti", 0.4558, 0.3791, 0.9891], ["O", 0.5387, 0.6701, 0.2455], ["O", 0.3182, 0.8308, 0.653], ["Hf", 0.377, 0.5645, 0.3487], ["O", 0.4755, 0.8706, 0.0902], ["O", 0.6118, 0.2949, 0.0264], ["Ti", 0.4665, 0.337, 0.6927], ["Hf", 0.8972, 0.5377, 0.6912], ["Hf", 0.6941, 0.3139, 0.4729], ["Hf", 0.0623, 0.4095, 0.4038], ["O", 0.0002, 0.3881, 0.7179], ["O", 0.1179, 0.1856, 0.8351], ["O", 0.839, 0.8578, 0.3886], ["O", 0.8184, 0.7929, 0.9342], ["O", 0.3158, 0.0607, 0.5243], ["O", 0.2931, 0.664, 0.2089], ["O", 0.821, 0.161, 0.8181], ["O", 0.3535, 0.3004, 0.8654], ["O", 0.3123, 0.1585, 0.301], ["O", 0.0867, 0.1504, 0.059], ["Hf", 0.2139, 0.671, 0.5896], ["Hf", 0.9351, 0.1266, 0.4521], ["O", 0.2015, 0.5442, 0.4417], ["O", 0.2643, 0.0212, 0.1162], ["Ti", 0.6638, 0.0576, 0.6875], ["O", 0.8534, 0.2924, 0.0418], ["O", 0.8246, 0.036, 0.0506], ["O", 0.5081, 0.2784, 0.5405], ["O", 0.2167, 0.5529, 0.73], ["O", 0.7167, 0.3549, 0.2836], ["O", 0.0058, 0.9287, 0.8268], ["O", 0.7431, 0.1437, 0.5409], ["O", 0.5153, 0.9843, 0.6305], ["O", 0.0514, 0.0422, 0.3006], ["O", 0.7667, 0.93, 0.6819], ["O", 0.7382, 0.4414, 0.6071], ["O", 0.9812, 0.5284, 0.277], ["O", 0.9862, 0.0168, 0.5835], ["O", 0.5454, 0.9525, 0.3524], ["O", 0.1073, 0.4202, 0.9721], ["O", 0.8208, 0.0962, 0.2917], ["Hf", 0.2573, 0.1453, 0.9545], ["Hf", 0.9344, 0.8559, 0.6586], ["O", 0.589, 0.9661, 0.8471], ["O", 0.0803, 0.3197, 0.2263], ["O", 0.8095, 0.4907, 0.8655], ["O", 0.8263, 0.6936, 0.5827], ["Hf", 0.9735, 0.4389, 0.0985], ["O", 0.3289, 0.0106, 0.8562], ["Hf", 0.0382, 0.7666, 0.9385], ["Hf", 0.9628, 0.0902, 0.9162], ["Ti", 0.5089, 0.601, 0.81], ["Hf", 0.7263, 0.3148, 0.8765], ["O", 0.655, 0.6528, 0.7502], ["O", 0.5981, 0.0578, 0.0997], ["O", 0.9574, 0.6219, 0.0274], ["O", 0.7484, 0.6243, 0.3675], ["Hf", 0.6609, 0.8052, 0.3368], ["O", 0.7455, 0.8318, 0.169], ["O", 0.2938, 0.3096, 0.6443], ["Ti", 0.775, 0.6309, 0.9724], ["Ti", 0.654, 0.5196, 0.2518], ["O", 0.3599, 0.2536, 0.0898]]}, "structure_after_r2scan": {"lattice_angstrom": [[10.274, -0.278, -0.118], [-0.278, 10.645, -0.19], [-0.118, -0.19, 10.859]], "sites_fractional": [["O", 0.293, 0.4211, 0.2904], ["O", 0.3922, 0.5261, 0.9738], ["O", 0.9006, 0.3161, 0.4576], ["Hf", 0.4547, 0.0355, 0.2353], ["Hf", 0.9349, 0.696, 0.4047], ["O", 0.5716, 0.2036, 0.2915], ["Ti", 0.4348, 0.8962, 0.7852], ["Hf", 0.9049, 0.9361, 0.2165], ["O", 0.518, 0.7197, 0.4597], ["O", 0.4198, 0.754, 0.882], ["Ti", 0.2962, 0.196, 0.5069], ["O", 0.0297, 0.7947, 0.278], ["O", 0.4765, 0.4935, 0.633], ["Hf", 0.4102, 0.6937, 0.0653], ["O", 0.5523, 0.4357, 0.8392], ["O", 0.0311, 0.6909, 0.7537], ["O", 0.0339, 0.9008, 0.0799], ["Ti", 0.4323, 0.3276, 0.2666], ["O", 0.2725, 0.7271, 0.4508], ["O", 0.5983, 0.2265, 0.7389], ["Hf", 0.193, 0.8465, 0.1922], ["Hf", 0.1742, 0.3821, 0.8174], ["O", 0.128, 0.2352, 0.4439], ["O", 0.0047, 0.5545, 0.5236], ["O", 0.6118, 0.6859, 0.9929], ["O", 0.5265, 0.4217, 0.1532], ["O", 0.5437, 0.4484, 0.385], ["O", 0.0533, 0.7882, 0.5363], ["Hf", 0.7317, 0.1949, 0.1498], ["O", 0.2234, 0.7659, 0.0181], ["Ti", 0.1542, 0.1747, 0.2299], ["O", 0.775, 0.5241, 0.1088], ["Hf", 0.6294, 0.6074, 0.5634], ["O", 0.3166, 0.9198, 0.3235], ["Hf", 0.6611, 0.8972, 0.0099], ["Hf", 0.3896, 0.887, 0.4952], ["Ti", 0.4661, 0.3714, 0.9915], ["O", 0.5315, 0.6395, 0.2311], ["O", 0.3236, 0.8038, 0.6627], ["Hf", 0.3667, 0.5934, 0.3612], ["O", 0.5032, 0.8558, 0.1413], ["O", 0.6197, 0.2749, 0.9994], ["Ti", 0.4609, 0.3285, 0.6885], ["Hf", 0.8994, 0.538, 0.6813], ["Hf", 0.6883, 0.3015, 0.4501], ["Hf", 0.0738, 0.4165, 0.4044], ["O", 0.0166, 0.4042, 0.7205], ["O", 0.1182, 0.1947, 0.8513], ["O", 0.8245, 0.861, 0.384], ["O", 0.8274, 0.7927, 0.9233], ["O", 0.2866, 0.0402, 0.5407], ["O", 0.2878, 0.6765, 0.2149], ["O", 0.8175, 0.1601, 0.8083], ["O", 0.3564, 0.2846, 0.8708], ["O", 0.3274, 0.1772, 0.3203], ["O", 0.0953, 0.144, 0.0685], ["Hf", 0.1891, 0.6594, 0.6064], ["Hf", 0.9394, 0.1324, 0.4521], ["O", 0.2358, 0.5076, 0.4927], ["O", 0.2853, 0.0196, 0.1225], ["Ti", 0.6703, 0.0589, 0.6797], ["O", 0.8671, 0.2922, 0.024], ["O", 0.8253, 0.0343, 0.0518], ["O", 0.4822, 0.2567, 0.5286], ["O", 0.2732, 0.5532, 0.7547], ["O", 0.7522, 0.3596, 0.2735], ["O", 0.0119, 0.9419, 0.8344], ["O", 0.7385, 0.1429, 0.5346], ["O", 0.5123, 0.9725, 0.6355], ["O", 0.0616, 0.0488, 0.3016], ["O", 0.765, 0.9287, 0.6706], ["O", 0.7329, 0.4452, 0.5873], ["O", 0.9981, 0.5418, 0.2847], ["O", 0.9879, 0.0326, 0.5872], ["O", 0.5504, 0.9493, 0.3773], ["O", 0.1144, 0.4284, 0.9838], ["O", 0.8245, 0.1029, 0.287], ["Hf", 0.2672, 0.1347, 0.9664], ["Hf", 0.9429, 0.8721, 0.664], ["O", 0.5989, 0.9637, 0.8525], ["O", 0.0557, 0.3167, 0.2291], ["O", 0.8007, 0.507, 0.8451], ["O", 0.8157, 0.6925, 0.5981], ["Hf", 0.9769, 0.4507, 0.1056], ["O", 0.3286, 0.0004, 0.8578], ["Hf", 0.0447, 0.7758, 0.9362], ["Hf", 0.9579, 0.1044, 0.9211], ["Ti", 0.4577, 0.5904, 0.7986], ["Hf", 0.7281, 0.3187, 0.861], ["O", 0.5836, 0.6872, 0.7232], ["O", 0.5943, 0.0591, 0.1034], ["O", 0.9667, 0.627, 0.0204], ["O", 0.7384, 0.6268, 0.3686], ["Hf", 0.6386, 0.798, 0.3126], ["O", 0.7538, 0.8175, 0.1614], ["O", 0.2833, 0.2925, 0.6549], ["Ti", 0.7771, 0.6352, 0.9705], ["Ti", 0.6675, 0.5098, 0.242], ["O", 0.3652, 0.2538, 0.1001]]}, "run_times": ["r²SCAN and HSE06 on the channel's crystal in our DFT code (8 atoms): 120 s on 16 vCPUs (Intel Xeon).", "melt, quench and vibrations of the glass with PET-MAD, 6 runs (99 atoms): 1,071 to 1,687 s each on 4 vCPUs (AMD EPYC, Intel Xeon).", "r²SCAN relaxation of the glass in our DFT code, 6 runs (99 atoms): 210 to 593 s each on 16 vCPUs (AMD EPYC).", "levels of the glass in our DFT code, once with HSE06 and twice with dielectric-dependent PBE0, 6 runs (99 atoms): 359 to 707 s each on 16 vCPUs (AMD EPYC, Intel Xeon).", "melt and quench of the insulator on the channel with PET-MAD, 10 runs (215 atoms): 552 to 2,892 s each on 16 vCPUs (AMD EPYC, Intel Xeon).", "r²SCAN relaxation of the stack in our DFT code, 10 runs (215 atoms): 190 to 513 s each on 16 vCPUs (AMD EPYC, Intel Xeon)."]}